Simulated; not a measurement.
{"formula": "Eu3Ga8", "space_group": "Immm", "property": "magnetic ground state among collinear orders", "method": {"name": "r²SCAN", "program": "dft", "known_error": "On compounds whose moments are Eu's in our tests, it told rightly whether a magnet has a net moment or is an antiferromagnet in 40 of 65, gave a net moment to 25 of the 51 antiferromagnets, and gave moments to all 6 that have no magnetic order. Its competing phases and elements may have used one too. Put on one zero, their energies agreed within 0.13 meV per atom in nine of ten, but about one magnetic run in fifty ended in another state."}, "notes": ["The moments are spins alone, and a site's is that within a sphere whose radius is about 0.4 of its atom's shortest bond.", "A label such as Eu1 counts that element's sites, in the structure's order.", "The polarisation is averaged over about 0.1 eV.", "Eu's filled 4f levels lie too high, and can add states of one spin at the Fermi level, so the polarisation may be far too large.", "r²SCAN puts Eu's filled 4f levels too high, which narrows the gap of a compound of divalent Eu or closes it, and its volume can be 5% too small.", "r²SCAN can choose the wrong magnetic order in a metal."], "caution": "Some of these results are doubtful; see the notes after them.", "structure": {"cell": {"a": 4.295, "b": 4.416, "c": 25.427}, "sites": [["Eu", "2a", 0, 0, 0], ["Eu", "4j", 0.5, 0, 0.1479], ["Ga", "4i", 0, 0, 0.2494], ["Ga", "4i", 0, 0, 0.4514], ["Ga", "4j", 0.5, 0, 0.3074], ["Ga", "4j", 0.5, 0, 0.4049]], "relaxed_in": "r²SCAN", "starting_structure": "a measured one from the Crystallography Open Database"}, "values": {"magnetic_order": "ferromagnetic", "kind_of_order_is_decided_in_this_method": false, "net_moment_μB_per_formula_unit": 21.03, "magnetisation_T": 1.02, "site_moments_μB": {"Eu1": 6.8, "Eu2": 6.83}, "spin_polarisation_at_fermi_level_percent": 48, "list_of_orders": [{"order": "parallel spins", "energy_meV_per_magnetic_atom": 0}, {"order": "spins opposed in none of the Eu1–Eu1 pairs at 4.28 Å, none of the Eu1–Eu2 pairs at 4.33 Å and all of the Eu2–Eu2 pairs at 6.05 Å", "energy_meV_per_magnetic_atom": 3.8}, {"order": "spins opposed in none of the Eu1–Eu1 pairs at 4.28 Å, half of the Eu1–Eu2 pairs at 4.33 Å and all of the Eu2–Eu2 pairs at 6.05 Å", "energy_meV_per_magnetic_atom": 4.0}, {"order": "spins opposed in all of the Eu1–Eu1 pairs at 4.28 Å, half of the Eu1–Eu2 pairs at 4.33 Å and half of the Eu2–Eu2 pairs at 6.05 Å", "energy_meV_per_magnetic_atom": 5.4}]}, "ground_state": {"method": "r²SCAN", "program": "dft", "energy_above_hull_meV_per_atom": 0}, "notes_on_the_results": {"notes": ["By their coarse meshes of k-points, the list's energies can be several meV off.", "The magnetic order is undecided, since the lowest states are too close to rank with confidence. One of them has a net moment of 7.1 μB per formula unit, and the values are for another.", "This is the lowest state found from ten collinear starts. The list's distances and energies, per Eu, are from rougher runs with fewer k-points, on the structure relaxed from parallel spins. With the two compared states relaxed and with the full k-points, the best other state lies 3.8 meV per Eu higher. The list leaves out further states, from +4.5 up."]}}